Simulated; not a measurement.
{"formula": "C2H10N2O6P2Zn2", "space_group": "P2_1/c", "property": "point defect", "of": {"defect": "F on O's site", "site": ["O", "4e", 0.433, 0.7304, 0.2047]}, "method": {"name": "r²SCAN+rVV10 supercell at one k-point, searched from several starting structures in PBEsol, relaxed in VASP, given its energies by single points in our DFT code, corrected for its size, and set against HSE06's band edges", "program": "VASP 6.6.1 for the supercells' structures, with our DFT code for their energies, our DFT code for the band edges and the permittivity, and pydefect 0.10.1 for the correction", "known_error": "Twenty donors' levels were 0.15 eV from measured ones on average, but the seven deeper than 0.1 eV were 0.4 off and the worst 1.4; formation energies were 0.5 eV off for Schottky and Frenkel pairs, nearly all in halides, and a like calculation of neutral oxygen vacancies was 0.8 eV off. All those tests but the oxygen vacancies' had VASP's energies for the supercells, and not our DFT code's. The cells weren't relaxed again in our DFT code, which would usually change the energies only slightly. A capture's relaxation and emission peak are more sensitive to that."}, "notes": ["Charges from +1 to −1 were calculated, in a supercell of 96 atoms whose images lie 8.5 Å apart. There, at one mean-value k-point, away from Γ, VASP relaxed 13 defect structures with PBEsol, and then, with r²SCAN+rVV10, the best at each charge that the defect held. A relaxation stops, often at its first step in the second functional, once it is predicted to gain under 4 meV more in the first or 8 meV in the second, and that gain is counted. One that runs out of steps may have up to 50 meV left. The size correction (after Kumagai and Oba) uses a static permittivity of 4.1 to 5.3 by axis. Of three sites it is on the one that is lowest at a charge of +1, by 0.06 and 0.11 eV in PBEsol. Its other charges were started only there, and on another site its levels may differ.", "The remaining notes are on the crystal's structure and ground state.", "The gap in r²SCAN+rVV10 is typically 20 to 30% too narrow, by our tests."], "caution": "Some of these results are doubtful; see the notes after them.", "values": {"host_band_gap_eV": 7.09, "stable_charges": [1, -1], "transition_levels": [{"charges": "+1/-1", "above_valence_band_eV": 4.1, "below_conduction_band_eV": 2.99}], "formation_energy_with_fermi_level_at_valence_band_top_eV": {"+1": -1.87, "0": 2.48, "-1": 6.33}, "formation_energy_with_fermi_level_in_mid_gap_eV": 1.67, "growth_for_these_energies": {"chemical_potentials_from_elements_at_0_K_eV": {"F": -3.94, "O": -3.3}, "in_equilibrium_with": ["the phases into which the crystal would decompose, in its place", "elemental C", "solid CH₄ from the Materials Project", "solid ZnP₂ from the Materials Project", "solid Zn₄P₆ON₁₂ from the Materials Project", "solid NH₄ZnPO₄", "solid NH₄Zn₄(NH₃)(PO₄)₃ from the Materials Project", "solid Zn₂(PO₄)F (structure by analogy)"]}, "capture_of_a_carrier": {"charge_before": -1, "captures": "hole", "zero_phonon_line_eV": 3.85, "relaxation_energy_eV": 1.44, "mean_phonon_energy_meV": 77, "huang_rhys_factor": null, "classical_barrier_to_nonradiative_capture_eV": null, "emission_peak_if_radiative_eV": 2.41, "emission_width_at_300_K_eV": 0.82}}, "structure": {"cell": {"a": 5.862, "b": 10.889, "c": 8.49, "beta": 118.88}, "sites": [["N", "4e", 0.1849, 0.1095, 0.4292], ["H", "4e", 0.0888, 0.1873, 0.4328], ["H", "4e", 0.1505, -0.0002, 0.7054], ["H", "4e", 0.141, 0.5818, 0.9278], ["H", "4e", 0.3524, 0.1076, 0.5506], ["H", "4e", 0.3836, 0.6423, 0.463], ["Zn", "4e", 0.276, 0.1203, 0.2317], ["C", "4e", 0.0305, 0.0005, 0.4224], ["P", "4e", 0.3071, 0.6541, 0.5958], ["O", "4e", 0.0101, 0.6658, 0.4998], ["O", "4e", 0.4042, 0.5404, 0.7151], ["O", "4e", 0.433, 0.7304, 0.2047]], "relaxed_in": "r²SCAN+rVV10", "starting_structure": "a measured one from the Crystallography Open Database"}, "ground_state": {"method": "r²SCAN+rVV10", "program": "our DFT code", "energy_above_hull_meV_per_atom": 76, "magnetic_order": "none"}, "notes_on_the_results": {"notes": ["Aligned by the mean electrostatic potential, HSE06's valence-band top lies 0.79 eV below r²SCAN+rVV10's, and its conduction-band bottom 0.53 eV above r²SCAN+rVV10's, whose gap is 5.77 eV with the supercell's settings. Unless it is said below, a deep level stays put while those edges move, so its depth changes by that edge's shift.", "The formation energies and levels are from single points in our DFT code with r²SCAN+rVV10, at the same k-point, on the structures that VASP relaxed: the perfect cell's and the defect's at charges of +1, 0 and −1. The elements' energies are our DFT code's too, as the chemical potentials are. The structures, the spins, the orbitals that decide which states count and the relaxation that follows a capture are VASP's. So are r²SCAN's own gap and band edges above, and the energy by which the perfect crystal traps a carrier, which therefore compares only roughly with the energies here.", "The level (+1/−1) takes more than one electron at once (negative U), and there the charge 0 lies 0.25 eV higher.", "At a charge of +1, it has 1 P at 1.61 Å, where O had 1 P at 1.52 Å, and lies 0.3 Å off the site. At a charge of −1, it has 1 H at 1.79 Å and 1 Zn at 1.86 Å, where O had 1 P at 1.52 Å and 1 Zn at 1.94 Å (of which 1 P is now 2.76 Å away), and lies 1.1 Å off the site, and one H atom has moved 1.0 Å away from the defect's site.", "By these energies the crystal can't form from H₂, N₂ and O₂ at 1000 K and 1 bar (−0.71 eV for H, −1.03 eV for N and −1.10 eV for O), so, of the growths that its competing phases allow, the one that needs the least of those gases is taken, whether or not it is the best. These energies put the crystal 76 meV per atom above its competing phases of other formulas, so it is taken as level with them, which narrows the chemical potentials' range or fixes them.", "At a charge of −1 the defect can capture a hole from the valence-band top, which frees 3.85 eV. The atoms then move, by 5.7 amu^½ Å in mass-weighted distance, and give 1.44 eV to phonons, so the emission peaks at 2.41 eV. Of that relaxation, 0.31 eV is the correction for the cell's size, mostly for the ions' polarisation beyond it. The motion and its forces are only those within the cell. By the forces that set off that motion, the phonons' mean energy is 77 meV. That makes the band 0.78 eV wide at half its height in the cold, and 0.82 eV at 300 K. The classical barrier to capture and the Huang–Rhys factor are too sensitive to the small forces that were left on the initial structure to be given. Any error in HSE06's gap passes into these energies. This capture is at the level (0/−1), 3.85 eV above the valence-band top and 3.24 eV below the conduction-band bottom. That isn't among the levels above, since the state at a charge of 0 misses being stable by 0.25 eV where it comes nearest. In that state, with one unpaired electron and 46% of the atoms' spin on one P, it has 1 Zn at 1.91 Å, 1 H at 2.21 Å and 1 P at 2.24 Å, where O had 1 P at 1.52 Å and 1 Zn at 1.94 Å, and lies 0.4 Å off the site, and one H atom has moved 1.0 Å away from the defect's site. Stiff modes rule the phonons' mean energy, and far softer ones the atoms' motion, so a Huang–Rhys factor made from that energy couldn't be trusted. The hole is taken from its band's edge, though by this method it first traps itself in this crystal, by 0.74 eV, which would lower the zero-phonon line by as much. In our tests in GaN, this method's emission peaks were 0.15 to 0.9 eV too low.", "With the Fermi level less than 1.87 eV above the valence-band top, or less than 0.76 eV below the conduction-band bottom, its energy is below zero, so it would form until it had pushed the Fermi level back. No growth is in equilibrium with so unstable a crystal. Its own atoms' chemical potentials are on average 0.08 eV higher than those that are used, and one element's may be many times that, which would shift the formation energies, but not the levels.", "Only the nearest neighbours are listed, so longer bonds may be left out. HSE06 often makes so wide a gap too narrow, by a few tenths of an eV or, in the widest, by over 2 eV, so levels may lie further from one edge or both than is given, and one just inside the true gap may be missed. The edges' error also passes into the formation energies of charged states, and of those with a shallow or localised carrier."]}, "run_times": {"this_property": ["Our DFT code, r²SCAN single point, 2 runs (48 atoms): 8 s (24 k-points) and 17 s (80 k-points) on 16 vCPUs (AMD EPYC).", "Our DFT code, r²SCAN single point with band energies, 2 runs (48 atoms, 24 k-points): 10 s (bands at 17 k-points) and 23 s (bands at 79 k-points) on 16 vCPUs (AMD EPYC).", "Our DFT code, HSE06 single point with band energies (48 atoms, 12 k-points, bands at 2 k-points): 3.9 min on 16 vCPUs (Intel Xeon).", "Our DFT code, r²SCAN single point with band energies (48 atoms, 40 k-points, bands at 4 k-points): 18 s on 16 vCPUs (Intel Xeon).", "Our DFT code, r²SCAN DFPT Γ-point phonons, permittivity and Born charges with their ground state (48 atoms, 24 k-points, further k-points of its own for the field's response): 2.9 min on 16 vCPUs (Intel Xeon).", "pydefect, finite-size charge corrections, 13 runs: 2 to 3 s each on 4 vCPUs, summing to 35 s.", "Our DFT code, r²SCAN+rVV10 single point, 4 runs (96 atoms, 1 k-point): from 21 s (charged cell) to 2.1 min (spin-polarised) on 4 vCPUs (Intel Xeon), summing to 3.4 min.", "Our DFT code, r²SCAN+rVV10 single point with band energies (48 atoms, 40 k-points, bands at 4 k-points): 79 s on 4 vCPUs (Intel Xeon).", "Its runs, timed or not, include those on the perfect crystal, and any on an element, but not those behind its hull of competing phases."]}}